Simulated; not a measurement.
{"formula": "Mo6Cr7", "space_group": "R-3m", "property": "optical response and colour of a metal", "method": {"name": "r²SCAN", "program": "dft", "known_error": "In our tests on 21 metals, its reflectance near 633 nm missed the measured one by 4 percentage points in the median, but by 19 to 28 in copper, TiN and AuAl₂, and in an earlier test by 38 in VN."}, "notes": ["The spectrum is that of independent particles, without local fields or spin–orbit coupling. The free electrons' damping isn't calculated, but taken as 0.1 eV. The transitions between bands are smeared by 0.1 eV, and their lifetimes, which would smooth peaks and dips, are left out.", "A reflectance is a flat surface's at normal incidence, and the colour is that of its mirror reflection in daylight. They and ε are means over polarisations. The film is free-standing and has that mean ε, and the sunlight is AM1.5G. The sphere is far smaller than the wavelength, and a value for a range is a mean over photon energy.", "The lowest plasmon is taken as the first energy at which ε₁ rises through zero with an ε₂ under 2, or under 5 if that zero is sharp. The strongest peak of energy loss can lie far higher. Over 8 eV ε₁ often grazes zero, so the plasmon can be many eV wide, and another zero could have counted. Its energy hasn't been tested against measurement.", "The remaining notes are on the crystal's structure and ground state.", "r²SCAN puts the magnetic metals Cr, Fe and Co too low in energy beside many of their compounds, so one that has been made can seem unstable, most of all where that element is among its competing phases."], "structure": {"cell": {"a": 4.804, "c": 26.286}, "sites": [["Mo", "6c", 0, 0, 0.1682], ["Mo", "6c", 0, 0, 0.3513], ["Mo", "6c", 0, 0, 0.453], ["Cr", "3a", 0, 0, 0], ["Cr", "18h", 0.1656, 0.8344, 0.7416]], "relaxed_in": "r²SCAN", "starting_structure": "a calculated one from the Open Quantum Materials Database"}, "values": {"unscreened_plasma_energy_of_free_electrons_eV": 3.18, "least_unscreened_plasma_energy_over_polarisations_eV": 3.03, "polarisation_of_plasmon_and_onset": "along c", "lowest_plasmon_eV": 10.81, "interband_onset_eV": null, "reflectance_percent": {"450 nm": 62, "550 nm": 60, "633 nm": 62, "650 nm": 63}, "permittivity_at_633_nm": {"ε1": 0.97, "ε2": 36}, "interband_ε2": {"0.5 eV": 124, "0.75 eV": 82, "1 eV": 56, "1.25 eV": 45, "1.5 eV": 41, "2 eV": 35, "3 eV": 28, "5 eV": 14}, "colour_CIELAB": {"L*": 82, "a*": 1, "b*": -1, "C*": 2}, "sunlight_absorbed_by_an_opaque_piece_percent": 35, "daylight_through_a_10_nm_film_percent": 12, "width_of_hyperbolic_range_eV": 0.0, "absorption_of_a_small_sphere_in_water_um2_per_um3": {"400 to 700 nm": 8.1, "700 to 1350 nm": 3.1}, "mean_interband_ε2_from_800_to_2500_nm": 64}, "ground_state": {"method": "r²SCAN", "program": "dft", "energy_above_hull_meV_per_atom": 265, "magnetic_order": "none"}, "notes_on_the_results": {"notes": ["The free electrons' plasma energy is 3.18 eV (3.0 across c and 3.4 along c). The plasmon is given for light polarised along c, where the crystal conducts best. That polarisation's ε₁ first rises through zero at 1.02 eV, but with an ε₂ of 51 that is too damped to count as a plasmon. The lowest zero that is sharp, or has little loss, is the plasmon at 10.81 eV.", "Up to 8 eV, the mean ε₂ of the transitions between bands has a local peak of 30 at 4.1 eV. For light polarised along c, the ε₂ of the transitions between bands is already over 1 at 0.3 eV, the lowest energy that is looked at, so no onset is given. A clear window, in which it stays under 1 just above the plasmon, is looked for only where the plasmon lies under 5 eV.", "At 633 nm, depending on the polarisation, it reflects 62% across c and 64% along c, a contrast of 2 points.", "The absorption of a small sphere of it in water has no strong, clear peak between 0.5 and 5 eV, but rises to 26 μm² per μm³ by 5 eV. The sphere's plasmon needs ε₁ near −3.5 and a small ε₂.", "From 3.35 eV to 3.78 eV, ε₁ is negative for one polarisation and positive for another, and that is the widest of several such stretches. But to count as hyperbolic it has to be larger in size than ε₂ in both, and no such range is 0.05 eV wide. Within that stretch it comes nearest at 3.65 eV, where ε is 0.82 + 26i across c and −0.92 + 27i along c."]}, "run_times": {"this_property": ["r²SCAN single point with independent-particle optics (13 atoms, 392 k-points, 213 bands, k·p interpolation between the k-points): 1.8 min on 4 vCPUs (AMD EPYC)."]}}